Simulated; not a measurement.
{"formula": "ZnAlON", "space_group": "Pmc2_1", "property": "vacancy", "of": {"defect": "N vacancy", "charge": 0}, "method": {"name": "r²SCAN supercell, relaxed in a fixed cell", "program": "dft", "known_error": "In 25 pure metals the vacancy's energy was 0.3 eV from the measured one on average and up to 1.1 eV off, and five vacancies other than O's in compounds with a gap were 0.2 to 1.1 eV too low; no alloy or metallic compound was checked, and of magnetic compounds only two oxides, whose O vacancies were 0.3 and 0.9 eV too high."}, "notes": ["It is in a supercell of 96 atoms that repeats every 10.9 Å.", "In the compound the chemical potential of N is at most its element's, and wherever it is lower, the vacancy costs less by as much.", "This functional tends to spread electrons that may really be localised, with a distortion and a deep level, and no starting structure was made to localise a single one.", "Only the neutral defect was calculated, though in a crystal with a gap a charged one may cost less.", "The remaining notes are on the crystal's structure and ground state.", "The gap of an oxide of Zn, Cd, In or tetravalent Sn in r²SCAN is often half the real one."], "structure": {"cell": {"a": 3.146, "b": 5.514, "c": 5.084}, "sites": [["Zn", "2a", 0, 0.1504, 0], ["Al", "2b", 0.5, 0.3352, 0.4872], ["O", "2b", 0.5, 0.3609, 0.8456], ["N", "2a", 0, 0.1899, 0.3849]], "relaxed_in": "r²SCAN", "starting_structure": "a calculated one from the Open Quantum Materials Database"}, "values": {"formation_energy_with_its_atom_put_in_its_element_eV": 4.35, "the_same_with_no_atom_moved_eV": 4.54, "element_as": "N₂ molecules", "change_of_net_moment_muB": null}, "ground_state": {"method": "r²SCAN", "program": "dft", "energy_above_hull_meV_per_atom": 0, "magnetic_order": "none"}, "notes_on_the_results": {"notes": ["Relaxing moves the nearest atoms: 2 Al by 0.07 Å outwards; 2 Zn by 0.18 Å inwards on average.", "It has no moment in this cell, where both spins share an odd number of electrons equally, though a lone vacancy would have at least one unpaired. A state with 1.0 μB lies 0.14 eV lower in this cell. It was set aside, since it lies higher once each has its estimated correction for band filling. That estimate is rough for such a vacancy, so its moment is unsure. The crystal's gap in r²SCAN is 2.48 eV, and the vacancy leaves 1.0 electrons in the conduction band or near it. Electrons or holes crowd the band of so small a cell, and an estimate of that, 0.57 eV, has been taken off the energy. Even so, the vacancy's energy can lie 0.5 eV from a lone one's.", "A learned potential (PET-OMat) gave DFT its first guess, and found no other low minimum by pushing the atoms around this vacancy."]}, "run_times": {"this_property": ["The learned potential PET-OMat, relaxations of a supercell with a vacancy (95 atoms, 1 defect position): 51 s on 16 vCPUs (AMD EPYC).", "r²SCAN relaxation in a fixed cell, 3 runs (9 k-points): from 18 s (95 atoms, 5 steps) to 2.0 min (95 atoms, spin-polarised, 9 steps) on 16 vCPUs, summing to 3.1 min.", "r²SCAN single point, 4 runs (95 atoms): from 26 s (9 k-points) to 56 s (9 k-points, spin-polarised) on 16 vCPUs (Intel Xeon), summing to 2.9 min.", "r²SCAN single point, 2 runs (8 atoms): 5 s (192 k-points) and 7 s (108 k-points) on 4 vCPUs (Intel Xeon).", "Together these used 1.8 vCPU-hours.", "Its runs, timed or not, include those on the perfect crystal, but not any shared ones behind its element's energy."]}}